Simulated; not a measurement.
{"formula": "Ba4La2RuSbO12", "space_group": "C2/m", "property": "vacancy", "of": {"defect": "O vacancy", "site": ["O", "4i", 0.0932, 0, 0.8659], "charge": 0}, "method": {"name": "r²SCAN supercell, relaxed in a fixed cell", "program": "dft", "known_error": "In 25 pure metals the vacancy's energy was 0.3 eV from the measured one on average and up to 1.1 eV off, and O's in twelve oxides 0.8 eV and up to 1.9; no alloy or metallic compound was checked, and of magnetic compounds only two oxides, whose O vacancies were 0.3 and 0.9 eV too high."}, "notes": ["It is in an antiferromagnetic supercell of 80 atoms that repeats every 10.6 Å.", "In the compound the chemical potential of O is at most its element's, and wherever it is lower, the vacancy costs less by as much.", "This functional tends to spread electrons that may really be localised, with a distortion and a deep level, and no starting structure was made to localise a single one.", "Only the neutral defect was calculated, though in a crystal with a gap a charged one may cost less.", "An element's sites are numbered in the order in which the structure lists them.", "The values leave out spin–orbit coupling.", "The remaining notes are on the crystal's structure and ground state.", "The magnetic orders were compared without spin–orbit coupling, which is strong on Ru, and can change which is lowest.", "r²SCAN can choose the wrong magnetic order, or give one to a crystal that really has none."], "caution": "The crystal's structure or ground state is in some doubt; see the notes after the results.", "structure": {"cell": {"a": 10.494, "b": 6.062, "c": 10.58, "beta": 108.97}, "sites": [["Ba", "4i", 0.1222, 0, 0.371], ["Ba", "4i", 0.3707, 0, 0.1155], ["La", "4i", 0.2511, 0, 0.7482], ["Ru", "2a", 0, 0, 0], ["Sb", "2d", 0, 0.5, 0.5], ["O", "4i", 0.0932, 0, 0.8659], ["O", "4i", 0.4212, 0, 0.6479], ["O", "8j", 0.1245, 0.2279, 0.1009], ["O", "8j", 0.131, 0.2678, 0.5952]], "relaxed_in": "r²SCAN", "starting_structure": "a calculated one from the Materials Project"}, "values": {"formation_energy_with_its_atom_put_in_its_element_eV": 4.26, "the_same_with_no_atom_moved_eV": 4.84, "element_as": "O₂ molecules", "change_of_net_moment_muB": null}, "ground_state": {"method": "r²SCAN", "program": "dft", "energy_above_hull_meV_per_atom": 0, "magnetic_order": "antiferromagnetic"}, "notes_on_the_results": {"notes": ["Of the sites that DFT relaxed, the cheapest is O1.", "Relaxing moves the nearest atom, Ru, by 0.04 Å inwards.", "It has a net moment of 1.21 μB. This cell's electrons don't divide between the spins in whole numbers, as a lone defect's would, so its moment is unsure. The crystal's gap in r²SCAN is 1.54 eV, and the vacancy leaves 1.0 electrons in it, about 0.7 eV above the valence band, and 1.0 electrons in the conduction band or near it. Further filled levels lie up to about 0.3 eV above the valence band. Electrons or holes crowd the band of so small a cell, and an estimate of that, 0.04 eV, has been taken off the energy. Even so, the vacancy's energy can lie 0.5 eV from a lone one's.", "A learned potential (PET-OMat) gave DFT its first guesses, and found no other low minimum by pushing the atoms around this vacancy. Also relaxed: O3, at the same energy (its largest move is O's 0.23 Å and its highest filled level lies about 1.6 eV above the valence band); another O3, 0.01 eV higher (its largest move is O's 0.24 Å and its highest filled level lies about 1.6 eV above the valence band); O2 from its first guess, 0.18 eV higher (its largest move is O's 0.95 Å, its shortest new contact is Ba–O at 2.83 Å and its highest filled level lies about 1.5 eV above the valence band); O4 from its first guess, 0.23 eV higher; another O4 from its first guess, 0.24 eV higher; O2 from the undistorted crystal, 0.42 eV higher; another O4 from the undistorted crystal, 0.47 eV higher; O4 from the undistorted crystal, 0.47 eV higher.", "The remaining notes are on the crystal's structure and ground state.", "The crystal's relaxation began in space group P-1 with 20 atoms in the primitive cell, and ended within 0.03 Å of the higher symmetry of space group C2/m.", "A non-collinear magnetic order, of which none was calculated, is likely to be lower.", "Without a U, the gap in r²SCAN of a compound with moments on an open d shell can be several times too narrow."]}, "run_times": {"this_property": ["The learned potential PET-OMat, relaxations of a supercell with a vacancy (79 atoms, 6 defect positions): 1.8 min on 16 vCPUs (AMD EPYC).", "r²SCAN relaxation in a fixed cell, 10 runs (8 k-points, spin-polarised): from 93 s (80 atoms, 5 steps) to 4.4 min (79 atoms, 14 steps) on 16 vCPUs (AMD EPYC), summing to 24 min.", "r²SCAN single point, 20 runs (spin-polarised): from 16 s (40 atoms, 16 k-points) to 2.3 min (79 atoms, 18 k-points) on 16 vCPUs (AMD EPYC), summing to 24 min.", "Together these used 13 vCPU-hours.", "Its runs, timed or not, include those on the perfect crystal, but not any shared ones behind its element's energy."]}}